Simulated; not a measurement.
{"formula": "Co4B6O13", "space_group": "I-43m", "property": "altermagnetism and spin splitting", "method": {"name": "r²SCAN+U (U = 2.3 eV on Co)", "program": "dft", "known_error": "Its classing of a given order agreed with a second analysis for all 137 antiferromagnets in our tests, and r²SCAN overstated the largest splitting by 40% in the one metal that we set against photoemission (Yang et al., arXiv:2405.12575)."}, "notes": ["These values belong to the calculated collinear order, which may well not be the real one, and another order would have others.", "A mean splitting is over a k-mesh with points where symmetry allows no splitting, which in our tests made it typically 5% too low, and can hide most of a small one.", "The remaining notes are on the crystal's structure and ground state.", "In our tests on oxides, the gap in r²SCAN with a U missed measured ones by 0.5 eV on average, and was about as often too wide as too narrow.", "r²SCAN+U can choose the wrong magnetic order, or give one to a crystal that really has none."], "structure": {"cell": {"a": 7.488}, "sites": [["Co", "8c", 0.1536, 0.1536, 0.1536], ["B", "12d", 0.25, 0.5, 0], ["O", "2a", 0, 0, 0], ["O", "24g", 0.1408, 0.1408, 0.4171]], "relaxed_in": "r²SCAN+U (U = 2.3 eV on Co)", "starting_structure": "a measured one from the Crystallography Open Database"}, "values": {"is_altermagnet": true, "largest_spin_moment_within_a_sphere_μB": 2.52, "wave_type": "d", "mean_splitting_in_the_top_1_eV_of_filled_states_eV": 0.041, "mean_splitting_in_the_bottom_1_eV_of_empty_states_eV": 0.022, "largest_splitting_in_those_filled_states_eV": 0.245, "is_clearly_below_other_sorts_of_order": false, "best_other_order_less_best_altermagnet_meV_per_magnetic_atom": null}, "ground_state": {"method": "r²SCAN+U", "program": "dft", "energy_above_hull_meV_per_atom": 0, "magnetic_order": "antiferromagnetic"}, "notes_on_the_results": {"notes": ["In the calculated order, spins are opposed in 2/3 of the Co–Co pairs at 3.25 Å and in 2/3 at 4.26 Å. The real crystal's pattern can be another.", "It is an altermagnet, of d-wave type. No translation or inversion takes one spin's atoms to the other's, but a fourfold rotoinversion does. So the two spins' bands are split, with a sign that changes across two surfaces through Γ. Of the orders that were searched, the best that isn't an altermagnet came out no higher than it. That compares the best order of each sort on the structure and k-points of the search's rougher runs, and so leaves out what each gains by relaxing.", "The splittings leave out spin–orbit coupling, and are between each band and the same band of the other spin at its k-point. The largest splitting found in the top 1 eV of the filled states is 0.25 eV, between −0.83 and −0.59 eV from the valence top, at a point near k = (0.5, 0.5, 0.29). Bands are paired in order of energy, which understates a splitting where they cross. Here k is in the reciprocal axes of the conventional cell."]}}